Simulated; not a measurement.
{"formula": "Rb3Np2S7", "space_group": "Cmmm", "property": "relaxed structure and formation energy", "method": {"name": "r²SCAN+rVV10", "program": "dft", "known_error": "On compounds of Pa to Cm in our tests, with or without rVV10, it missed over 50 measured formation enthalpies by 0.07 to 0.08 eV per atom and 147 volumes by 2.2% on average."}, "notes": ["A learned potential took the relaxation's first steps, and DFT finished it. No distortion of lower symmetry was looked for, except any that an order of spins or orbitals brings, so the crystal may be unstable against one.", "The values with spin–orbit coupling rest on a further run, with no atom moved and the spins started along c. All the others leave it out. With Pa to Cm we haven't tested the coupling's effect on the formation energy against measurement, and it can differ much between functionals and between programs.", "The hull is built from a list of measured and predicted phases of these elements, in the same method. Most of those were relaxed by a learned potential and then loosely by DFT, which in a few left the potential's cell as it was.", "In our tests the cohesive energies of Th to Cm missed by up to 1 eV per atom.", "The states at the Fermi level are averaged over about 0.1 eV.", "A label such as Rb1 counts that element's sites, in the structure's order.", "The formation energy is relative to bcc Rb, α-Np and orthorhombic S₈.", "Our list of phases has no other structure of this formula, so none was compared.", "A partly filled 5f shell has several states in r²SCAN, and a calculation can end in one that is up to 0.1 eV per atom above the lowest, with another gap and another ranking of the magnetic orders.", "The moments on neptunium are the spins alone, without the orbital moment, which opposes the spin and is usually as large or larger. The real moments on neptunium, and their order, may be quite different, or they may vanish.", "Neptunium has no stable isotope, so this crystal is radioactive.", "r²SCAN+rVV10 can give a metal moments that are too large, or that the real one lacks, and can choose the wrong order."], "structure": {"cell": {"a": 5.188, "b": 25.1, "c": 5.151}, "sites": [["Rb", "2a", 0, 0, 0], ["Rb", "4i", 0, 0.1918, 0], ["Np", "4j", 0, 0.3973, 0.5], ["S", "2c", 0.5, 0, 0.5], ["S", "4i", 0, 0.3995, 0], ["S", "4j", 0, 0.1005, 0.5], ["S", "4j", 0, 0.3, 0.5]], "relaxed_in": "r²SCAN+rVV10", "before_relaxation": {"source": "a calculated one from the Alexandria database", "space_group": "Cmmm", "cell": {"a": 5.207, "b": 26.656, "c": 5.166}, "sites": [["Rb", "2a", 0, 0, 0], ["Rb", "4i", 0, 0.1854, 0], ["Np", "4j", 0, 0.4023, 0.5], ["S", "2c", 0.5, 0, 0.5], ["S", "4i", 0, 0.4037, 0], ["S", "4j", 0, 0.0961, 0.5], ["S", "4j", 0, 0.3103, 0.5]]}}, "values": {"formation_energy_eV_per_atom": -1.422, "energy_above_hull_meV_per_atom": 133, "cohesive_energy_eV_per_atom": 4.24, "band_gap_eV": 0.0, "states_at_fermi_level_per_eV_per_atom": 0.16, "unenhanced_sommerfeld_coefficient_mJ_per_K2_per_mol_of_atoms": 0.37, "density_g_per_cm3": 4.73, "volume_Å3_per_atom": 27.95, "magnetic_order": "antiferromagnetic", "kind_of_order_is_decided_in_this_method": true, "net_moment_μB_per_formula_unit": 0.0, "formation_energy_with_spin_orbit_eV_per_atom": -1.44, "band_gap_with_spin_orbit_eV": 0.0, "states_at_fermi_level_with_spin_orbit_per_eV_per_atom": 0.22, "dimensions_of_bonding": 3, "is_polar": false, "nearest_neighbours_Å": {"Np–S": 2.44, "Rb–S": 3.45}, "neighbours": {"Rb1": "12 S (4 at 3.61, 4 at 3.62 and 4 at 3.66 Å) [RbS₁₂ cuboctahedron]", "Rb2": "10 S at 3.45 to 3.74 Å", "Np": "6 S (1 at 2.44, 3 at 2.58 and 2 at 2.59 Å) [NpS₆ octahedron]", "S1, S2 and S3": "2 Np at 2.58 to 2.59 Å (178 to 180° apart) and 4 Rb at 3.45 to 3.66 Å", "S4": "1 Np at 2.44 Å and 6 Rb (4 at 3.66 and 2 at 3.74 Å)"}, "shortest_distances_of_other_pairs_Å": {"Rb–Rb": 3.91}, "lowest_mixture_of_other_formulas": [{"formula": "Rb2NpS3", "space_group": "C2/m", "share_of_atoms": 0.444, "formation_energy_eV_per_atom": -1.73, "structure_is_from": "Alexandria"}, {"formula": "RbNp2S6", "space_group": "Immm", "share_of_atoms": 0.417, "formation_energy_eV_per_atom": -1.56, "structure_is_from": "OQMD"}, {"formula": "Rb2S3", "space_group": "Cmc2_1", "share_of_atoms": 0.139, "formation_energy_eV_per_atom": -0.976, "structure_is_from": "the Materials Project"}], "energy_above_that_mixture_meV_per_atom": 133}, "notes_on_the_results": {"notes": ["Through its 6 S, Np shares corners with 5 Np (Np–S–Np 178 to 180°). That count leaves out Rb.", "Its electrons could fill whole bands, but these overlap the next by at least 1.17 eV. r²SCAN puts the filled 5f levels of neptunium too high and the empty ones too low, which can close a gap."]}, "run_times": {"relaxation_and_ground_state": ["The learned potential PET-OMat, first guess at the structure, which DFT may not use (12 atoms): 8 s on 4 vCPUs (Intel Xeon).", "r²SCAN+rVV10 single point, 2 runs (12 atoms): 58 s (100 k-points, light settings) and 98 s (30 k-points, spin-polarised) on 4 vCPUs (Intel Xeon).", "r²SCAN+rVV10 single point, 29 runs: from 20 s (12 atoms, 120 k-points, spin-polarised, light settings) to 2.6 min (24 atoms, 70 k-points, spin-polarised, light settings) on 16 vCPUs, summing to 31 min.", "r²SCAN+rVV10 relaxation (12 atoms, 100 k-points, spin-polarised, 8 steps): 1.9 min on 16 vCPUs (Intel Xeon).", "r²SCAN+rVV10 single point with band energies (12 atoms, 256 k-points, bands at 125 k-points, spin-polarised): 2.9 min on 16 vCPUs (Intel Xeon).", "r²SCAN+rVV10 single point with density of states (12 atoms, 60 k-points, 480-point k-mesh for the density of states, spin-polarised): 1.7 min on 16 vCPUs (Intel Xeon).", "r²SCAN+rVV10+SOC single point with density of states (12 atoms, 60 k-points, 480-point k-mesh for the density of states): 5.5 min on 16 vCPUs (AMD EPYC).", "Together these used 12 vCPU-hours."]}}